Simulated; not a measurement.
{"material": "amorphous SiO₂/largely crystalline HfO₂ with an oxide layer of 50% Ga and 50% Gd", "family": "dipole layers between amorphous silica and largely crystalline hafnia", "design": {"dopant": "Ga", "codopant": "Gd", "share": 50}, "added_cations_1e14_per_cm2": {"Ga": 3.63, "Gd": 3.63}, "method": "Learned potentials made this structure. NEP89 quenched the two films, and PET-MAD relaxed them, and then, with every mass set to 25 u, melted the middle of the stack at 5000 K, held it at 3200 K for 4.5 ps, cooled it to 1400 K in 9 ps and then to 100 K, and relaxed it. r²SCAN in VASP at 420 eV (PAW, Γ point, dipole correction) then relaxed it for up to 12 steps, towards 0.12 eV/Å. Atoms tagged 0 stayed where the potentials put them, and those tagged 2 moved as one body. A threshold shift is the vacuum step of a blank, which is the same stack with a layer of HfO₂, less this stack's. The learned potential is poor for open 4f shells, so it melted Y in place of Gd, and only the DFT relaxation tells the two apart. There Gd is trivalent, with its 4f electrons held in the core, so their levels are left out of the gap. Our DFT code has no PAW file of Eu, Gd or Yb with 4f in the core, so VASP calculated these cells. The undoped ones are our DFT code's.", "check_against_measurements": "This method missed its check: for six elements, differences between mean shifts were 0.32 V off, where 0.25 was allowed and predicting no change gives 0.44. That supports a large change's direction, and not its size. The other quantities are unchecked. No measured shift was compared for Ga. Measured with Gd alone, in other stacks: about −0.35 V from a cap of unknown dose, though +0.11 V without the gate's silicon overlayer (Caraveo-Frescas et al., Applied Physics Letters, 2012).", "limits": "There is no silicon channel, gate metal or fixed charge, and the layer was put at the interface by hand. The potentials have no explicit long-range electrostatics. PET-MAD's energies favour large dipoles more than r²SCAN's do, so it probably exaggerates differences between layers. The slab's free faces can set its gap. The melt's height is fixed by an assumed volume for each oxide, which the added thickness mostly repeats.", "note": "This is one small glass. Its step scatters from glass to glass by 0.6 to 1.2 V, depending on the layer, so only the mean of many is a prediction. A state's shares are of its weight inside VASP's PAW spheres, and another division would give other shares.", "zero_of_the_shifts": "The blank only adds HfO₂ to HfO₂, which should shift nothing, yet its vacuum step lies 0.26 ± 0.05 V from that of the stack with no layer, for an unknown cause. So the zero of these shifts is unsure by about that much, and those from the blank were mostly more negative than the measured ones. This layer's mean shift is negative from the blank and positive from the stack with no layer, so the calculation doesn't show which way it moves a threshold.", "threshold_shift_of_all_cells_V": {"mean": -0.247, "standard_error": 0.072, "cells": 127, "mean_from_the_stack_with_no_layer": 0.017}, "r2SCAN": {"vacuum_step_hafnia_less_silica_eV": -1.489, "slab_gap_eV": 4.096, "highest_filled_state_shares": {"Si": 0.0, "O": 0.92, "Hf": 0.0, "Gd": 0.07, "Ga": 0.0}, "lowest_empty_state_shares": {"Si": 0.0, "O": 0.13, "Hf": 0.85, "Gd": 0.0, "Ga": 0.01}, "threshold_shift_V": 0.868, "largest_force_left_eV_per_angstrom": 0.099, "dopants": {"Ga": {"effective_coordination_number": 4.01, "oxygen_bond_angstrom": 1.877, "share_of_its_oxygens_on_Si": 0.27, "share_of_its_oxygens_on_Hf": 0.73}, "Gd": {"effective_coordination_number": 5.88, "oxygen_bond_angstrom": 2.303, "share_of_its_oxygens_on_Si": 0.59, "share_of_its_oxygens_on_Hf": 0.73}}, "Si_O_Si_bridges": 41, "oxygens_on_one_Si": 15, "O_O_bonds": 0}, "structure_from_the_learned_potentials": {"cell_angstrom": [10.5, 10.5, 29.0], "elements": "Si O O Si Si O O O O Si O O O Si O Si O Si O O O O Si O Si Si Si Si O O Si O O O Si Si Si Si O O O O Si O O O Si O O O O O O O O Si O O O O O O O O O Si O Si O Si O Si O O O Hf O O Hf O Hf Hf Hf O O Hf Hf O Hf O O O Hf O Hf O O O O O Hf Hf O O Hf O Hf O O O O O O Hf Hf O O Hf O O O O O Hf O Hf O O O Hf O Hf O O O Hf Hf O O Hf O O O O O Gd O O O Ga Ga Ga O O O O Ga Gd O Gd O Gd O O", "tags": "01111010111010101101110001110011001101001000010100111111110111100010000121221121212121122221121111212221221111211112212212112222221221121211212111111111111111111111", "positions_angstrom": [[6.169, 8.598, 8.51], [2.763, 9.103, 13.164], [9.85, 3.234, 9.776], [8.233, 0.97, 11.504], [5.353, 4.012, 15.35], [3.147, 6.063, 6.751], [1.925, 7.591, 11.456], [7.966, 6.501, 6.008], [5.556, 7.941, 9.868], [7.348, 8.986, 12.865], [10.202, 5.547, 14.918], [3.481, 0.656, 8.171], [4.936, 4.592, 13.864], [1.668, 5.991, 7.441], [6.22, 7.906, 12.437], [1.436, 3.488, 6.142], [0.693, 7.534, 13.726], [2.906, 0.186, 13.397], [7.749, 8.847, 8.702], [7.792, 6.432, 14.379], [5.036, 1.319, 10.172], [10.303, 8.082, 10.055], [9.06, 3.06, 6.488], [9.16, 4.525, 7.132], [2.323, 1.757, 8.358], [10.205, 4.091, 11.114], [3.553, 4.424, 12.955], [1.034, 6.985, 10.288], [2.502, 4.258, 5.129], [5.231, 5.897, 5.351], [8.802, 7.815, 9.451], [9.032, 4.712, 12.159], [0.892, 1.212, 8.88], [1.892, 6.64, 8.921], [6.332, 7.081, 11.026], [1.159, 2.549, 13.448], [6.396, 6.218, 6.495], [2.278, 7.482, 13.132], [6.425, 4.864, 7.432], [9.197, 1.808, 7.521], [8.908, 8.386, 12.772], [5.918, 7.503, 7.351], [6.14, 3.351, 6.855], [2.119, 2.193, 6.806], [5.834, 2.175, 7.925], [2.836, 2.597, 9.692], [3.899, 4.96, 5.778], [3.764, 0.42, 14.724], [10.445, 3.09, 5.547], [4.702, 3.563, 6.106], [2.925, 5.886, 12.819], [3.329, 1.045, 12.058], [0.425, 5.526, 10.793], [0.618, 3.088, 12.022], [5.991, 5.559, 11.27], [3.824, 2.106, 10.924], [4.187, 3.518, 11.705], [8.967, 0.808, 10.012], [7.493, 2.953, 5.973], [2.537, 3.381, 13.665], [7.945, 7.119, 10.638], [7.233, 10.181, 11.765], [1.387, 0.908, 13.655], [9.209, 6.753, 8.339], [0.376, 6.528, 6.521], [5.028, 0.92, 8.589], [7.408, 9.357, 14.443], [9.854, 1.72, 9.004], [5.696, 10.062, 8.089], [9.309, 6.097, 6.891], [1.32, 4.409, 7.502], [0.077, 4.173, 15.706], [7.405, 10.136, 22.053], [5.616, 6.34, 19.285], [2.151, 2.401, 23.819], [5.655, 3.772, 22.344], [9.058, 6.224, 20.029], [0.406, 3.782, 18.55], [3.907, 6.356, 23.446], [2.177, 6.309, 19.91], [2.155, 3.771, 22.346], [7.79, 2.124, 16.549], [9.154, 9.022, 22.346], [7.152, 3.76, 18.195], [5.658, 5.211, 23.87], [7.427, 7.556, 19.573], [0.407, 7.474, 19.711], [7.403, 7.61, 21.862], [0.407, 6.358, 23.446], [0.402, 7.61, 21.862], [9.155, 7.652, 23.819], [5.712, 8.667, 20.231], [2.197, 10.211, 18.677], [5.656, 10.461, 23.869], [2.121, 4.92, 18.418], [0.189, 2.942, 14.67], [0.234, 6.204, 18.094], [9.072, 3.34, 20.163], [2.152, 7.651, 23.821], [2.296, 1.056, 20.163], [2.154, 9.022, 22.348], [7.406, 6.357, 23.446], [3.9, 7.61, 21.863], [7.907, 6.481, 17.704], [0.405, 1.108, 23.444], [0.405, 10.135, 22.056], [0.556, 2.285, 19.799], [7.254, 9.014, 18.049], [8.182, 1.309, 18.41], [1.465, 4.684, 16.404], [0.401, 2.359, 21.86], [3.209, 6.657, 17.662], [6.016, 0.887, 16.832], [9.414, 6.477, 13.276], [9.11, 4.892, 18.511], [9.155, 10.46, 23.87], [3.898, 2.359, 21.86], [7.206, 2.356, 19.796], [0.406, 4.886, 22.057], [2.156, 10.46, 23.87], [2.202, 3.55, 20.188], [5.652, 2.402, 23.815], [3.938, 3.96, 18.402], [3.938, 7.574, 19.626], [2.158, 5.209, 23.871], [3.905, 1.108, 23.444], [9.152, 2.402, 23.815], [3.905, 4.886, 22.056], [5.652, 7.652, 23.818], [9.155, 3.773, 22.344], [4.243, 3.037, 15.876], [7.406, 1.109, 23.442], [3.904, 10.135, 22.056], [9.216, 8.796, 19.99], [5.616, 1.025, 19.565], [5.654, 9.023, 22.345], [3.914, 2.302, 19.678], [7.4, 2.362, 21.859], [5.597, 3.516, 20.265], [7.489, 7.679, 15.939], [9.156, 5.211, 23.87], [2.154, 8.814, 20.217], [7.406, 4.888, 22.054], [4.043, 9.215, 18.356], [9.485, 8.447, 16.003], [9.735, 10.028, 14.224], [5.394, 5.313, 16.364], [6.794, 3.291, 15.089], [7.39, 2.336, 11.563], [5.576, 4.831, 18.245], [4.192, 6.944, 16.098], [4.297, 1.28, 16.209], [3.354, 1.221, 17.838], [9.298, 0.886, 12.706], [9.263, 3.765, 16.616], [9.025, 0.77, 15.938], [5.74, 10.106, 18.308], [9.345, 9.93, 17.808], [0.861, 8.731, 18.005], [6.85, 4.075, 12.514], [0.43, 0.81, 18.472], [0.923, 7.119, 16.116], [5.586, 8.027, 16.099], [2.821, 7.242, 14.911]]}, "structure_after_r2SCAN": {"cell_angstrom": [10.5, 10.5, 29.0], "elements": "Si O O Si Si O O O O Si O O O Si O Si O Si O O O O Si O Si Si Si Si O O Si O O O Si Si Si Si O O O O Si O O O Si O O O O O O O O Si O O O O O O O O O Si O Si O Si O Si O O O Hf O O Hf O Hf Hf Hf O O Hf Hf O Hf O O O Hf O Hf O O O O O Hf Hf O O Hf O Hf O O O O O O Hf Hf O O Hf O O O O O Hf O Hf O O O Hf O Hf O O O Hf Hf O O Hf O O O O O Gd O O O Ga Ga Ga O O O O Ga Gd O Gd O Gd O O", "tags": "01111010111010101101110001110011001101001000010100111111110111100010000121221121212121122221121111212221221111211112212212112222221221121211212111111111111111111111", "positions_angstrom": [[6.169, 8.598, 8.51], [2.823, 9.129, 13.012], [9.838, 3.254, 9.721], [8.194, 0.975, 11.412], [5.401, 4.042, 15.196], [3.147, 6.063, 6.751], [1.976, 7.651, 11.338], [7.966, 6.501, 6.008], [5.533, 7.961, 9.856], [7.356, 8.994, 12.777], [10.299, 5.531, 14.644], [3.481, 0.656, 8.171], [4.933, 4.685, 13.761], [1.668, 5.991, 7.441], [6.21, 7.917, 12.396], [1.436, 3.488, 6.142], [0.724, 7.61, 13.566], [2.958, 0.196, 13.253], [7.749, 8.847, 8.702], [7.87, 6.437, 14.207], [5.065, 1.324, 10.155], [10.288, 8.123, 10.033], [9.06, 3.06, 6.488], [9.16, 4.525, 7.132], [2.323, 1.757, 8.358], [10.208, 4.11, 11.047], [3.579, 4.463, 12.832], [1.023, 7.035, 10.242], [2.502, 4.258, 5.129], [5.231, 5.897, 5.351], [8.792, 7.818, 9.439], [9.027, 4.675, 12.08], [0.892, 1.212, 8.88], [1.892, 6.64, 8.921], [6.303, 7.084, 10.992], [1.223, 2.546, 13.303], [6.396, 6.218, 6.495], [2.326, 7.514, 12.992], [6.425, 4.864, 7.432], [9.197, 1.808, 7.521], [8.916, 8.402, 12.62], [5.918, 7.503, 7.351], [6.14, 3.351, 6.855], [2.119, 2.193, 6.806], [5.834, 2.175, 7.925], [2.869, 2.652, 9.632], [3.899, 4.96, 5.778], [3.845, 0.42, 14.556], [10.445, 3.09, 5.547], [4.702, 3.563, 6.106], [2.91, 5.897, 12.652], [3.319, 1.086, 11.936], [0.365, 5.612, 10.816], [0.676, 3.108, 11.891], [5.928, 5.574, 11.206], [3.862, 2.151, 10.848], [4.26, 3.538, 11.628], [8.957, 0.781, 9.954], [7.493, 2.953, 5.973], [2.586, 3.392, 13.537], [7.927, 7.088, 10.608], [7.212, 10.18, 11.678], [1.437, 0.905, 13.521], [9.209, 6.753, 8.339], [0.376, 6.528, 6.521], [5.028, 0.92, 8.589], [7.462, 9.352, 14.348], [9.854, 1.72, 9.004], [5.696, 10.062, 8.089], [9.309, 6.097, 6.891], [1.32, 4.409, 7.502], [0.141, 4.186, 15.489], [7.489, 10.126, 21.766], [5.682, 6.362, 19.078], [2.235, 2.391, 23.531], [5.739, 3.762, 22.056], [9.133, 6.223, 19.802], [0.478, 3.787, 18.301], [3.991, 6.346, 23.159], [2.241, 6.315, 19.667], [2.239, 3.761, 22.058], [7.883, 2.131, 16.306], [9.238, 9.012, 22.059], [7.239, 3.765, 17.96], [5.742, 5.2, 23.582], [7.509, 7.552, 19.328], [0.486, 7.479, 19.457], [7.488, 7.6, 21.574], [0.491, 6.347, 23.159], [0.486, 7.599, 21.574], [9.239, 7.642, 23.532], [5.793, 8.696, 19.952], [2.278, 10.227, 18.447], [5.741, 10.451, 23.582], [2.186, 4.92, 18.187], [0.244, 2.905, 14.522], [0.294, 6.202, 17.883], [9.155, 3.34, 19.906], [2.236, 7.641, 23.534], [2.377, 1.064, 19.921], [2.238, 9.011, 22.06], [7.491, 6.347, 23.158], [3.984, 7.599, 21.575], [7.976, 6.483, 17.512], [0.489, 1.098, 23.156], [0.489, 10.125, 21.768], [0.634, 2.293, 19.53], [7.337, 9.003, 17.81], [8.293, 1.353, 18.16], [1.527, 4.702, 16.188], [0.485, 2.349, 21.572], [3.272, 6.654, 17.442], [6.138, 0.899, 16.619], [9.463, 6.494, 13.078], [9.183, 4.898, 18.291], [9.239, 10.45, 23.582], [3.982, 2.349, 21.573], [7.286, 2.36, 19.528], [0.491, 4.876, 21.769], [2.24, 10.45, 23.583], [2.272, 3.544, 19.92], [5.736, 2.392, 23.528], [3.994, 3.971, 18.176], [3.999, 7.573, 19.36], [2.242, 5.199, 23.584], [3.989, 1.098, 23.157], [9.236, 2.392, 23.528], [3.989, 4.876, 21.769], [5.737, 7.642, 23.53], [9.239, 3.763, 22.056], [4.304, 3.044, 15.696], [7.49, 1.099, 23.155], [3.988, 10.125, 21.769], [9.297, 8.793, 19.75], [5.702, 1.049, 19.315], [5.738, 9.013, 22.058], [3.987, 2.299, 19.419], [7.484, 2.351, 21.572], [5.682, 3.535, 19.985], [7.554, 7.695, 15.75], [9.24, 5.201, 23.582], [2.237, 8.818, 19.957], [7.49, 4.878, 21.766], [4.103, 9.217, 18.106], [9.541, 8.427, 15.808], [9.889, 10.003, 14.002], [5.473, 5.332, 16.208], [6.831, 3.312, 14.887], [7.335, 2.321, 11.423], [5.657, 4.82, 18.081], [4.278, 6.937, 15.886], [4.415, 1.289, 16.018], [3.451, 1.23, 17.633], [9.287, 0.936, 12.59], [9.317, 3.811, 16.396], [9.108, 0.789, 15.702], [5.817, 10.082, 18.093], [9.427, 9.942, 17.563], [0.96, 8.736, 17.768], [6.856, 4.07, 12.42], [0.544, 0.828, 18.213], [0.992, 7.137, 15.92], [5.655, 8.037, 15.92], [2.904, 7.268, 14.705]]}, "run_times": ["melt and quench of 2 cells with the learned potential PET-MAD, 64 runs (164 atoms): 2,057 to 6,006 s each on 4 vCPUs (AMD EPYC, Intel Xeon).", "r²SCAN relaxation in VASP, 128 runs (164 atoms): 803 to 10,857 s each on 16 vCPUs (AMD EPYC, Intel Xeon).", "HSE06 single point in VASP, 4 runs (164 atoms): 1,574 to 2,315 s each on 16 vCPUs (AMD EPYC, Intel Xeon)."]}